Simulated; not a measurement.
{"formula": "K2Al2Sb2O7", "space_group": "P-3m1", "property": "phonon spectrum", "method": {"name": "harmonic phonons by finite displacements in r²SCAN", "program": "The DFT code for the forces and phonopy 4.13 for the interpolation, with our own scripts for the force constants and sums", "known_error": "In our tests of r²SCAN on insulators without moments, the highest optical frequency at Γ, without any longitudinal shift, was typically 1.3% from the measured one (91 crystals) and the entropy at 298 K 1.2% (62), with nine in ten within about 6 and 4%, but one soft polar mode was 30% too low."}, "notes": ["The force constants are from frozen waves at 4 distinct wavevectors, on a superlattice that is at least 11 Å across.", "The LO–TO splitting is from Born charges and ε∞ found by perturbation theory with r²SCAN.", "The optical frequencies at Γ are without the shift of the longitudinal modes.", "The sums over the modes are given whether or not the crystal survives to each temperature, and leave out anharmonicity and thermal expansion.", "An instability between the calculated wavevectors could be missed, as could a weak one to a uniform strain.", "The Debye temperature is that of a Debye spectrum with the same mean frequency, and can lie far from the usual one, which rests on the sound waves.", "The dispersion's lines are in the reciprocal axes of the conventional cell, and run from Γ up to the wave that doubles the primitive cell. A point with * is interpolated, which is least sure for the lowest branches, and can make a real mode imaginary. At ζ = 0 the longitudinal modes have their shift for that direction.", "The values leave out spin–orbit coupling.", "The remaining notes are on the crystal's structure and ground state.", "The gap in r²SCAN is typically 20 to 30% too narrow, by our tests."], "structure": {"cell": {"a": 5.654, "c": 8.046}, "sites": [["K", "2d", "1/3", "2/3", 0.4086], ["Al", "2c", 0, 0, 0.213], ["Sb", "2d", "1/3", "2/3", 0.8443], ["O", "1a", 0, 0, 0], ["O", "6i", 0.1686, 0.8314, 0.7086]], "relaxed_in": "r²SCAN", "starting_structure": "a measured one from the Crystallography Open Database"}, "values": {"has_imaginary_modes": false, "highest_frequency_cm-1": 1021, "optical_frequencies_at_gamma_cm-1": [49, 49, 54, 60, 97, 97, 111, 111, 123, 123, 123, 136, 149, 228, 228, 229, 258, 258, 351, 351, 371, 371, 428, 525, 525, 536, 536, 537, 666, 741, 741, 741, 741, 821, 834, 1002], "highest_longitudinal_frequency_at_gamma_cm-1": 1021, "frequencies_at_zone_boundary_cm-1": {"A": [33, 33, 36, 36, 53, 61, 69, 95, 99, 99, 105, 105, 124, 124, 131, 180, 230, 230, 236, 259, 259, 348, 348, 372, 372, 429, 526, 526, 535, 535, 593, 665, 740, 740, 742, 742, 823, 832, 1021], "L": [45, 48, 62, 71, 84, 97, 103, 107, 122, 125, 128, 140, 153, 171, 172, 183, 193, 240, 243, 277, 283, 315, 344, 353, 392, 413, 532, 532, 541, 549, 572, 613, 740, 740, 786, 805, 839, 846, 1000], "M": [46, 47, 57, 87, 88, 89, 98, 104, 115, 130, 135, 139, 152, 168, 168, 183, 194, 240, 242, 273, 284, 315, 348, 353, 401, 409, 511, 530, 543, 550, 567, 636, 740, 741, 775, 815, 835, 854, 995]}, "dispersion_cm-1": {"(ζ, 0, 0)": {"ζ = 0": [0, 0, 0, 49, 49, 54, 60, 97, 98, 111, 123, 123, 123, 136, 140, 149, 228, 228, 229, 258, 262, 351, 351, 371, 407, 428, 525, 525, 536, 537, 537, 666, 741, 741, 741, 821, 834, 844, 1002], "ζ = 1/4*": [28, 34, 50, 90, 91, 93, 96, 105, 112, 118, 122, 127, 128, 131, 148, 163, 196, 233, 254, 262, 267, 336, 357, 362, 397, 421, 519, 527, 540, 543, 552, 651, 740, 741, 759, 822, 829, 850, 998], "ζ = 1/2": [46, 47, 57, 87, 88, 89, 98, 104, 115, 130, 135, 139, 152, 168, 168, 183, 194, 240, 242, 273, 284, 315, 348, 353, 401, 409, 511, 530, 543, 550, 567, 636, 740, 741, 775, 815, 835, 854, 995]}, "(ζ, ζ, 0)": {"ζ = 0": [0, 0, 0, 49, 49, 54, 60, 97, 98, 111, 123, 123, 123, 136, 140, 149, 228, 228, 229, 258, 262, 351, 351, 371, 407, 428, 525, 525, 536, 537, 537, 666, 741, 741, 741, 821, 834, 844, 1002], "ζ = 1/3*": [49, 84, 84, 98, 99, 99, 110, 110, 120, 130, 130, 136, 158, 161, 161, 182, 182, 225, 244, 282, 282, 338, 338, 378, 384, 384, 504, 546, 546, 559, 559, 632, 745, 745, 779, 816, 840, 840, 994], "ζ = 1/2": [46, 47, 57, 87, 88, 89, 98, 104, 115, 130, 135, 139, 152, 168, 168, 183, 194, 240, 242, 273, 284, 315, 348, 353, 401, 409, 511, 530, 543, 550, 567, 636, 740, 741, 775, 815, 835, 854, 995]}, "(0, 0, ζ)": {"ζ = 0": [0, 0, 0, 49, 49, 54, 60, 97, 97, 111, 111, 123, 123, 123, 136, 175, 228, 228, 229, 258, 258, 351, 351, 371, 371, 428, 525, 525, 536, 536, 595, 666, 741, 741, 741, 741, 822, 834, 1021], "ζ = 1/4*": [19, 19, 41, 45, 45, 53, 60, 98, 98, 108, 108, 114, 123, 123, 132, 178, 229, 229, 232, 258, 258, 349, 349, 372, 372, 429, 526, 526, 536, 536, 594, 666, 741, 741, 742, 742, 822, 833, 1021], "ζ = 1/2": [33, 33, 36, 36, 53, 61, 69, 95, 99, 99, 105, 105, 124, 124, 131, 180, 230, 230, 236, 259, 259, 348, 348, 372, 372, 429, 526, 526, 535, 535, 593, 665, 740, 740, 742, 742, 823, 832, 1021]}}, "density_of_states": {"bin_width_cm-1": 100, "percent_of_modes": [17, 26, 11, 10, 2, 13, 3, 8, 7, 1, 1]}, "mean_frequency_cm-1": 356, "mean_frequency_by_element_cm-1": {"K": 117, "Al": 484, "Sb": 168, "O": 442}, "debye_temperature_of_the_mean_frequency_K": 683, "widest_gap_cm-1": 140, "branch_groups": [{"branches": 21, "range_cm-1": [0, 285], "kinetic_energy_percent": {"O": 40, "K": 28, "Sb": 25}}, {"branches": 5, "range_cm-1": [315, 429], "kinetic_energy_percent": {"O": 72, "Al": 26}}, {"branches": 5, "range_cm-1": [504, 595], "kinetic_energy_percent": {"O": 61, "Al": 28, "Sb": 11}}, {"branches": 1, "range_cm-1": [612, 666], "kinetic_energy_percent": {"Al": 57, "O": 39}}, {"branches": 6, "range_cm-1": [740, 854], "kinetic_energy_percent": {"O": 80, "Al": 18}}, {"branches": 1, "range_cm-1": [994, 1021], "kinetic_energy_percent": {"O": 81, "Al": 19}}], "zero_point_energy_meV_per_atom": 66.2, "vibrational_free_energy_meV_per_atom": {"50 K": 66, "100 K": 63, "200 K": 50, "298 K": 29, "600 K": -70, "1000 K": -257}, "vibrational_entropy_J_per_K_mol_atoms": {"50 K": 2.8, "100 K": 8.0, "200 K": 16.9, "298 K": 23.8, "600 K": 38.5, "1000 K": 50.6}, "isochoric_heat_capacity_J_per_K_mol_atoms": {"50 K": 5.2, "100 K": 10.1, "200 K": 15.6, "298 K": 18.9, "600 K": 22.9, "1000 K": 24.1}, "isochoric_specific_heat_at_298_K_J_per_g_K": 0.503, "mean_on_site_force_constant_N_per_m": {"K": 34, "Al": 461, "Sb": 398, "O": 254}, "rms_displacement_along_one_axis_at_298_K_Å": {"K": 0.136, "Al": 0.096, "Sb": 0.099, "O": 0.13}, "rms_displacement_along_one_axis_at_0_K_Å": {"K": 0.063, "Al": 0.047, "Sb": 0.038, "O": 0.066}, "rms_displacement_by_axis_at_298_K_Å": {"K": {"c": 0.133, "perpendicular to c": 0.137}, "Al": {"c": 0.114, "perpendicular to c": 0.086}, "Sb": {"c": 0.101, "perpendicular to c": 0.099}, "O": {"c": 0.129, "perpendicular to c": 0.131}}}, "ground_state": {"method": "r²SCAN", "program": "dft", "energy_above_hull_meV_per_atom": 0, "magnetic_order": "none"}, "notes_on_the_results": {"notes": ["The zone's boundary is listed only where a wave doubles the cell. The softest mode there has 59% of its kinetic energy on Sb, 18% on O and 17% on K, and moves the atoms mostly perpendicular to c."]}, "run_times": {"this_property": ["r²SCAN single point, 13 runs (13 atoms, 4×4×4 k-mesh): 11 to 18 s each on 4 vCPUs (AMD EPYC), summing to 3.4 min.", "r²SCAN single point, 32 runs (26 atoms, 32 k-points): 10 to 14 s each on 16 vCPUs (AMD EPYC), summing to 6.2 min.", "r²SCAN DFPT permittivity and Born charges with their ground state (13 atoms, 48 k-points, further k-points of its own for the field's response): 11 s on 16 vCPUs (AMD EPYC).", "phonopy, phonon spectrum and thermal properties from given force constants (13 atoms): 3 s on 4 vCPUs (AMD EPYC).", "phonopy, phonon density of states from given force constants (13 atoms): 3 s on 4 vCPUs (AMD EPYC).", "phonopy, phonon dispersion from given force constants (13 atoms): 2 s on 4 vCPUs (AMD EPYC).", "Together these used 1.9 vCPU-hours."]}}